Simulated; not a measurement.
{"formula": "Y2Ga9Sn", "space_group": "P4/mmm", "property": "Mössbauer parameters", "of": {"nucleus": "119Sn"}, "method": {"name": "r²SCAN", "program": "dft", "known_error": "In our tests its isomer shifts missed 27 measured ones by 0.12 mm/s on average, and its splittings were typically a quarter off, and too large for tin(II)."}, "notes": ["The parameters are for atoms at rest. Velocities are for the γ ray of 23.87 keV. The splitting has the sign of eQVzz, for the excited level's tabulated quadrupole moment Q of −132 mb (Stone, IAEA, INDC(NDS)-0833, 2021).", "The isomer shift is against CaSnO₃ or SnO₂, from the density at the nucleus by a straight line that is fitted to the measured shifts of 27 sites. How well it ranks similar crystals hasn't been tested.", "Spin–orbit coupling is left out, which can move the gradients at and beside Sn. In our tests it moved some heavy elements' by next to nothing, and Bi's in Bi₂Se₃ by over half.", "The remaining notes are on the crystal's structure and ground state.", "r²SCAN puts grey tin, the reference for Sn, about 0.1 eV per atom too far below white tin, the metal (against the real difference in Mehl et al., arXiv:2010.07168). So a metal's formation energy can be about 0.1 eV too high for each Sn atom, as our fit to measured intermetallics also finds, with a wide scatter. That changes its energy above the hull only where elemental Sn is a competing phase."], "values": {"sites": {"Sn": {"isomer_shift_mm_per_s": 2.74, "quadrupole_splitting_mm_per_s": -0.64, "Vzz_1e21_V_per_m2": 7.73, "asymmetry": 0, "Vzz_axis": "along c"}}}, "structure": {"cell": {"a": 4.257, "c": 13.03}, "sites": [["Y", "2g", 0, 0, 0.3387], ["Ga", "1c", 0.5, 0.5, 0], ["Ga", "2e", 0, 0.5, 0.5], ["Ga", "2h", 0.5, 0.5, 0.3413], ["Ga", "4i", 0, 0.5, 0.1697], ["Sn", "1a", 0, 0, 0]], "relaxed_in": "r²SCAN", "starting_structure": "a calculated one from the Alexandria database"}, "ground_state": {"method": "r²SCAN", "program": "dft", "energy_above_hull_meV_per_atom": 150, "magnetic_order": "none"}, "notes_on_the_results": {"notes": ["By Löwdin's projections, Sn's valence shell holds 1.45 s and 2.12 p electrons, of which the p orbital along the axis of Vzz holds 0.64 electrons, and the two across it 0.74 each on average. These counts move charge from anions to cations, so they compare only between sites with like neighbours, and to about 0.03 electron. In our tests an imbalance of under 0.2 electron followed the gradient poorly. In a few test crystals an s electron was worth about +3.6 mm/s of shift, and a p electron −0.4."]}, "run_times": {"this_property": ["r²SCAN single point with electric field gradients (12 atoms, 768 k-points): 12 s on 16 vCPUs (Intel Xeon).", "r²SCAN single point with electric field gradients (12 atoms, 384 k-points): 36 s on 4 vCPUs (Intel Xeon).", "r²SCAN single point (12 atoms, 384 k-points): 50 s on 4 vCPUs (Intel Xeon).", "Together these used 8.9 vCPU-minutes."]}}